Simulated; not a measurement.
{"formula": "La2FeNi3As4", "space_group": "P-4m2", "property": "altermagnetism and spin splitting", "method": {"name": "r²SCAN", "program": "dft", "known_error": "Its classing of a given order agreed with a second analysis for all 137 antiferromagnets in our tests, so it is as sure as the calculated order and structure."}, "notes": ["In the calculated order, spins are opposed in all of the Fe–Fe pairs at 4.25 Å and in none at 6.01 Å. The real crystal's pattern can be another.", "The remaining notes are on the crystal's structure and ground state.", "r²SCAN puts the magnetic metals Cr, Fe and Co too low in energy beside many of their compounds, so one that has been made can seem unstable, most of all where that element is among its competing phases.", "r²SCAN can give a metal moments that are too large, or that the real one lacks, and can choose the wrong order."], "structure": {"cell": {"a": 4.252, "c": 9.567}, "sites": [["La", "2g", 0, 0.5, 0.2543], ["Fe", "1a", 0, 0, 0], ["Ni", "1b", 0.5, 0.5, 0], ["Ni", "2g", 0, 0.5, 0.612], ["As", "1c", 0.5, 0.5, 0.5], ["As", "1d", 0, 0, 0.5], ["As", "2g", 0, 0.5, 0.8692]], "relaxed_in": "r²SCAN", "starting_structure": "a calculated one from the Alexandria database"}, "values": {"is_altermagnet": false, "largest_spin_moment_within_a_sphere_μB": 2.69}, "ground_state": {"method": "r²SCAN", "program": "dft", "energy_above_hull_meV_per_atom": 36, "magnetic_order": "antiferromagnetic"}, "notes_on_the_results": {"notes": ["It isn't an altermagnet, since a translation takes one spin's atoms to the other's, which makes the two spins' bands the same at every k-point. None of the orders that were searched is one."]}}